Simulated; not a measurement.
{"formula": "LaPdAgAl2", "space_group": "P4/nmm", "property": "electric field gradients and quadrupole couplings", "method": {"name": "r²SCAN", "program": "our DFT code", "known_error": "In our tests on 74 crystals, 83 quadrupole couplings of various elements lay typically 10% from the measured ones, and within 25% four times in five, though small ones can be far off."}, "notes": ["The gradients are for atoms at rest. Vzz is the tensor's principal value of largest size. A coupling is the size of eQVzz/h, for the isotope's tabulated quadrupole moment Q (Stone, IAEA, INDC(NDS)-0833, 2021). A site's number counts its element's sites in the structure's order.", "The gradient at Pd is what is left of large parts that cancel. In our repeats of gradients over 0.3 × 10²¹ V/m² that passed our other checks, our DFT code's and VASP's sizes differed by over a quarter at 3 of 36 sites of Pd and 12 of 55 of Pt."], "caution": "Some of these results are doubtful; see the notes after them.", "structure": {"origin_choice": 2, "cell": {"a": 4.422, "c": 10.533}, "sites": [["La", "2c", 0.25, 0.25, 0.2442], ["Pd", "2a", 0.75, 0.25, 0], ["Ag", "2c", 0.25, 0.25, 0.6376], ["Al", "2b", 0.75, 0.25, 0.5], ["Al", "2c", 0.25, 0.25, 0.8873]], "relaxed_in": "r²SCAN", "starting_structure": "a calculated one from the Open Quantum Materials Database"}, "values": {"sites": {"La": {"Vzz_1e21_V_per_m2": 2.59, "asymmetry": 0.0, "isotope": "139La", "quadrupole_coupling_size_MHz": 12.9, "highest_NQR_line_MHz": 2.77}, "Pd": {"Vzz_1e21_V_per_m2": 2.88, "asymmetry": 0.0, "isotope": "105Pd", "quadrupole_coupling_size_MHz": 46.0, "highest_NQR_line_MHz": 13.8}, "Ag": {"Vzz_1e21_V_per_m2": 1.4, "asymmetry": 0.0}, "Al1": {"Vzz_1e21_V_per_m2": -1.34, "asymmetry": 0.0, "Vzz_axis": "along c", "isotope": "27Al", "quadrupole_coupling_size_MHz": 4.75, "highest_NQR_line_MHz": 1.42}, "Al2": {"Vzz_1e21_V_per_m2": 0.14, "asymmetry": 0.0, "Vzz_axis": "along c (towards a neighbouring Ag)", "isotope": "27Al", "quadrupole_coupling_size_MHz": 0.501, "highest_NQR_line_MHz": 0.15}}}, "ground_state": {"method": "r²SCAN", "program": "our DFT code", "energy_above_hull_meV_per_atom": 56, "magnetic_order": "none"}, "notes_on_the_results": {"notes": ["By Löwdin's projections, Al1's p orbital along the axis of Vzz holds 0.91 electrons, and the two across it 0.77 each on average; Al2's p orbital along the axis of Vzz holds 0.80 electrons, and the two across it 0.77 each on average. These counts move charge from anions to cations, so they compare only between sites with like neighbours, and to about 0.03 electron. In our tests an imbalance of under 0.2 electron followed the gradient poorly.", "At La, Pd and Ag, a coarser mesh of k-points may change the gradient by up to a quarter, or by 0.04 × 10²¹ V/m² where it is small."]}, "run_times": {"this_property": ["Our DFT code, r²SCAN single point with electric field gradients, 2 runs (10 atoms): 11 s (968 k-points) and 15 s (1,960 k-points) on 16 vCPUs (AMD EPYC).", "Our DFT code, r²SCAN single point (10 atoms, 432 k-points): 24 s on 4 vCPUs (AMD EPYC).", "Together these used 8.5 vCPU-minutes."]}}